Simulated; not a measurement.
{"formula": "Sr2AlGeP", "space_group": "P2_1/m", "property": "point defect", "of": {"defect": "Ge on Al's site"}, "method": {"name": "HSE06 supercell at one k-point, with the atoms held where r²SCAN+rVV10 left them after a search in PBEsol, and corrected for its size", "program": "VASP 6.6.1, with our DFT code for the band gap and the permittivities, and pydefect 0.10.1 for the correction"}, "notes": ["Charges from +1 to −1 were calculated, in a supercell of 50 atoms whose images lie 10.9 Å apart. There, at one mean-value k-point, away from Γ, VASP relaxed ten defect structures with PBEsol, and then, with r²SCAN+rVV10, the best at each charge that the defect held. A relaxation stops, often at its first step in the second functional, once it is predicted to gain under 4 meV more in the first or 8 meV in the second, and that gain is counted. One that runs out of steps may have up to 50 meV left. The size correction (after Kumagai and Oba) uses a static permittivity of 17 to 22 by axis.", "Only the nearest neighbours are listed, so longer bonds may be left out."], "caution": "Some of these results are doubtful; see the notes after them.", "values": {"host_band_gap_eV": 0.68, "stable_charges": [1, 0], "transition_levels": [{"charges": "+1/0", "above_valence_band_eV": null, "below_conduction_band_eV": null}]}, "structure": {"cell": {"a": 7.521, "b": 4.246, "c": 9.296, "beta": 107.16}, "sites": [["Sr", "2e", 0.176, 0.25, 0.4004], ["Sr", "2e", 0.2295, 0.25, 0.9625], ["Al", "2e", 0.5078, 0.25, 0.7311], ["Ge", "2e", 0.6812, 0.25, 0.3031], ["P", "2e", 0.8235, 0.25, 0.8238]], "relaxed_in": "r²SCAN+rVV10", "starting_structure": "a calculated one from the Alexandria database"}, "ground_state": {"method": "r²SCAN+rVV10", "program": "our DFT code", "energy_above_hull_meV_per_atom": 47, "magnetic_order": "none"}, "notes_on_the_results": {"notes": ["VASP then ran HSE06 on two of the defect's structures and on the perfect cell, with the atoms held. Those are the states that were stable in r²SCAN or might become so, and the hybrid hasn't tested any other charge. The valence-band top is the perfect cell's highest level, moved by r²SCAN's step from its k-point to the true top, and the gap of 0.7 eV is HSE06's by our DFT code.", "A carrier is widely spread in the hybrid. In so small a cell its exchange with itself and the size correction then make its level too deep, so that isn't settled.", "As the Fermi level rises through the gap, the defect's charge goes from +1 to 0. (+1/0) isn't settled, and came out 0.45 eV above the valence-band top and 0.23 eV below the conduction-band bottom. No negative state was found to be stable in the gap.", "Counting from the valence-band top, the study from r²SCAN+rVV10's energies, in the same gap, has (+1/0) at 0.47 eV.", "At a charge of +1, it has 1 P at 2.27 Å and 2 Ge at 2.49 Å, where Al had 1 P at 2.27 Å and 2 Ge at 2.52 Å. At a charge of 0, with one unpaired electron and 33% of the atoms' spin on one Ge, it has 1 P at 2.28 Å and 2 Ge at 2.51 Å, where Al had 1 P at 2.27 Å and 2 Ge at 2.52 Å.", "At a charge of 0 a carrier has a wide orbital, which in so small a cell gains up to 0.09 eV too much by exchange with itself, so it may be bound that much less.", "At a charge of −1 the extra electrons spread widely from each of the search's usual starting structures that settled in PBEsol, whose conduction band lies too low. So four distorted starting structures were relaxed again at a k-point where that band lies 0.36 eV higher. The lowest structure that kept those electrons localised gave no such state back at the usual k-point, with its atoms held. A DX centre isn't ruled out.", "The remaining notes are on the crystal's structure and ground state.", "In r²SCAN+rVV10, a gap as narrow as this crystal's is often half the real one, or less."], "on_the_method": {"known_error": "This sort of defect wasn't checked systematically, but donors' levels deeper than 0.1 eV were 0.3 eV from measured ones on average, and anion vacancies' 0.5 eV."}}, "run_times": {"this_property": ["Our DFT code, r²SCAN single point, 2 runs (10 atoms): 9 s (36 k-points) and 24 s (144 k-points) on 4 vCPUs (AMD EPYC).", "Our DFT code, r²SCAN single point with band energies (10 atoms, 84 k-points, bands at 142 k-points): 16 s on 16 vCPUs (AMD EPYC).", "Our DFT code, r²SCAN single point with band energies, 3 runs (10 atoms, 84 k-points): from 18 s to 19 s (both of those: bands at 30 k-points) on 4 vCPUs (AMD EPYC), summing to 55 s.", "Our DFT code, HSE06 single point with band energies (10 atoms, 48 k-points, bands at 4 k-points): 1.9 min on 16 vCPUs (Intel Xeon).", "Our DFT code, r²SCAN single point with band energies (10 atoms, 72 k-points, bands at 4 k-points): 12 s on 4 vCPUs (Intel Xeon).", "Our DFT code, r²SCAN DFPT Γ-point phonons, permittivity and Born charges with their ground state (10 atoms, 84 k-points, 360-point k-mesh for the density and further k-points of its own for the field's response): 4.4 min on 16 vCPUs (Intel Xeon).", "pydefect, finite-size charge corrections, 12 runs: 2 to 3 s each on 4 vCPUs (AMD EPYC), summing to 32 s.", "Its runs, timed or not, include those on the perfect crystal, and the semilocal search for the defect's structures."]}}